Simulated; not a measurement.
{"title": "Re dissolved in NiAl", "series": ["Guests in NiAl, on the Al site", "Guests in NiAl, on the Ni site", "Re in intermetallic compounds, on a host atom's site"], "method": "Plane-wave PAW DFT in our DFT code, in a neutral periodic cell of the ideal crystal, of fixed size, at 0 K, with no zero-point energy or spin–orbit coupling. The learned potential PET-OMat-S 1.0 proposed starting structures, and gives none of the values. r²SCAN relaxed them with quicker settings: a 2×2×2 k-mesh, a smearing of 0.2 eV, coarser grids, larger cores for a host's late metals, and plane waves that fade out around 390 eV. r²SCAN's energies are single points at those structures, on a 6×6×6 mesh (interpolated from a coarser one) with that cutoff at 510 eV and a search for lower electronic and magnetic states, and are extrapolated from a smearing of 0.1 eV to none. PBEsol, RPBE and optB86b-vdW gave single points on the coarse mesh, with spin only where r²SCAN has moments and with those structures stretched to each one's own lattice, and take r²SCAN's correction for the mesh.", "definitions": "A solution energy is that of putting one guest atom in the crystal, and is positive where that costs energy. The guest comes from hexagonal close-packed Re. A removed host atom goes to a reservoir at either of two limits. Each is where the host meets that pure element (face-centred cubic Ni; face-centred cubic Al) or, if that comes first, where the other element's vacancies cost nothing. Each method has its own limits, which are named as in r²SCAN. These are outer bounds, which ignore antisites, the host's other compounds and any that the guest would form. A relaxation volume is by how much the defect would swell a free crystal, from the cell's pressure. The strain energy is roughly what that swelling would take off the solution energy, and hasn't been taken off. A route's highest saddle includes the making of any vacancy, and so is its activation energy in equilibrium, along its easiest direction. Routes and sites that aren't listed aren't compared, and may be lower.", "known_errors": "These solution energies haven't been checked against measurements. In compounds, activation energies were on average 51% off the measured ones, and 9 of 10 were too high. That misses our mark for the values. In tests, a final mesh 1.6 times as dense moved 9 solution energies by 0.03 eV on average (0.9% of their size, and 0.06 eV at most). Cells of twice the size moved 15 solution energies by 0.05 eV on average (1.4% of their size, and 0.19 eV at most). VASP in our DFT code's place moved 9 solution energies by 0.01 eV on average (0.3% of their size, and 0.03 eV at most).", "doubts": ["Some of these results are doubtful; see the notes after them."], "host": {"name": "NiAl", "structure": "CsCl type", "space_group": "Pm-3m (221)", "r²SCAN lattice constants, Å": [2.864, 2.864, 2.864], "r²SCAN bulk modulus, GPa": 176, "supercell": "108 sites, at least 12.15 Å from their images", "formation energy, eV per atom": {"r²SCAN": -0.67, "PBEsol": -0.67, "RPBE": -0.64, "optB86b-vdW": -0.66}, "r²SCAN mean Bader charges, e": {"Ni": -1.94, "Al": 1.94}, "r²SCAN chemical potentials, in eV from the pure elements'": {"Ni-rich": {"Ni": 0.0, "Al": -1.35}, "Al-rich (where Ni vacancies cost nothing)": {"Ni": -1.06, "Al": -0.29}}}, "sites": {"on the Ni site": {"solution energy, eV": {"against pure Ni": {"r²SCAN": 1.32, "PBEsol": 1.51, "RPBE": 1.33, "optB86b-vdW": 1.42}, "Ni-rich": {"r²SCAN": 1.32, "PBEsol": 1.51, "RPBE": 1.33, "optB86b-vdW": 1.42}, "Al-rich (where Ni vacancies cost nothing)": {"r²SCAN": 0.26, "PBEsol": 0.39, "RPBE": 0.29, "optB86b-vdW": 0.35}}, "agreement": "r²SCAN, PBEsol, RPBE and optB86b-vdW put its value against pure Ni from 1.32 to 1.51 eV, a spread of 14% of r²SCAN's value.", "in r²SCAN": {"guest's nearest atoms' distances, Å": {"Al": [2.53, 2.53, 2.53, 2.53, 2.53, 2.53, 2.53, 2.53], "Ni": [2.88, 2.88, 2.88, 2.88, 2.88, 2.89]}, "guest's Bader charge, e": -3.8, "guest's Bader volume, Å³": 28.1, "guest's moment, μB": 0.0, "relaxation volume, Å³": 6.1, "those distances in the perfect crystal, Å": {"Al": [2.48, 2.48, 2.48, 2.48, 2.48, 2.48, 2.48, 2.48], "Ni": [2.86, 2.86, 2.86, 2.86, 2.86, 2.86]}, "guest's distance from the site, Å": 0.0, "largest move of a host atom, Å": 0.05, "strain energy of the fixed cell, eV": 0.02, "atoms around the guest (x y z from it, Å)": "Al 1.46 1.46 -1.46; Al 1.46 1.46 1.46; Al -1.46 1.46 -1.46; Al 1.46 -1.46 -1.46; Al -1.46 1.46 1.46; Al -1.46 -1.46 -1.46; Al -1.46 -1.46 1.46; Al 1.46 -1.46 1.46; Ni 0.00 0.00 -2.88; Ni 2.88 0.00 0.00; Ni 0.00 2.88 0.00; Ni 0.00 0.00 2.88; Ni -2.88 0.00 0.00; Ni 0.00 -2.89 0.00"}}, "on the Al site": {"solution energy, eV": {"against pure Al": {"r²SCAN": 2.72, "PBEsol": 2.66, "RPBE": 2.54, "optB86b-vdW": 2.63}, "Ni-rich": {"r²SCAN": 1.37, "PBEsol": 1.31, "RPBE": 1.27, "optB86b-vdW": 1.32}, "Al-rich (where Ni vacancies cost nothing)": {"r²SCAN": 2.43, "PBEsol": 2.43, "RPBE": 2.31, "optB86b-vdW": 2.38}}, "agreement": "r²SCAN, PBEsol, RPBE and optB86b-vdW put its value against pure Al from 2.54 to 2.72 eV, a spread of 7% of r²SCAN's value.", "in r²SCAN": {"guest's nearest atoms' distances, Å": {"Ni": [2.51, 2.51, 2.51, 2.51, 2.51, 2.51, 2.51, 2.51], "Al": [2.85, 2.85, 2.85, 2.85, 2.85, 2.85]}, "guest's Bader charge, e": -0.64, "guest's Bader volume, Å³": 17.8, "guest's moment, μB": 0.87, "relaxation volume, Å³": 3.7, "those distances in the perfect crystal, Å": {"Ni": [2.48, 2.48, 2.48, 2.48, 2.48, 2.48, 2.48, 2.48], "Al": [2.86, 2.86, 2.86, 2.86, 2.86, 2.86]}, "guest's distance from the site, Å": 0.0, "largest move of a host atom, Å": 0.03, "strain energy of the fixed cell, eV": 0.01, "atoms around the guest (x y z from it, Å)": "Ni 1.45 1.45 1.44; Ni 1.45 -1.45 1.45; Ni 1.45 -1.45 -1.45; Ni -1.45 -1.45 1.45; Ni -1.45 1.45 1.44; Ni -1.45 -1.45 -1.45; Ni 1.45 1.45 -1.44; Ni -1.45 1.45 -1.44; Al 0.00 0.00 -2.85; Al 0.00 0.00 2.85; Al 0.00 -2.85 0.00; Al 0.00 2.85 0.00; Al -2.85 0.00 0.00; Al 2.85 0.00 0.00"}}}, "compared": {"Ni-rich": {"lowest of these sites": {"r²SCAN": "Ni site", "PBEsol": "Al site", "RPBE": "Al site", "optB86b-vdW": "Al site"}, "each route's highest saddle over the guest on its lowest site, eV": {"by Ni vacancies": {"r²SCAN": 4.66, "PBEsol": 4.75, "RPBE": 4.39, "optB86b-vdW": 4.5}, "by Al vacancies": {"r²SCAN": 2.98, "PBEsol": 2.87, "RPBE": 2.42, "optB86b-vdW": 2.53}}, "lowest of these routes": {"r²SCAN": "by Al vacancies", "PBEsol": "by Al vacancies", "RPBE": "by Al vacancies", "optB86b-vdW": "by Al vacancies"}}, "Al-rich (where Ni vacancies cost nothing)": {"lowest of these sites": {"r²SCAN": "Ni site", "PBEsol": "Ni site", "RPBE": "Ni site", "optB86b-vdW": "Ni site"}, "each route's highest saddle over the guest on its lowest site, or in a pair with a vacancy where that lies lower, eV": {"by Ni vacancies": {"r²SCAN": 3.68, "PBEsol": 3.51, "RPBE": 3.34, "optB86b-vdW": 3.4}, "by Al vacancies": {"r²SCAN": 6.23, "PBEsol": 6.1, "RPBE": 5.54, "optB86b-vdW": 5.68}}, "such a pair's depth under the lowest site, with its vacancy paid for and with no clusters, eV": {"on Ni sites": {"r²SCAN": 0.08, "PBEsol": 0.07, "RPBE": 0.07, "optB86b-vdW": 0.07}}, "lowest of these routes": {"r²SCAN": "by Ni vacancies", "PBEsol": "by Ni vacancies", "RPBE": "by Ni vacancies", "optB86b-vdW": "by Ni vacancies"}}}, "notes_on_the_results": {"doubts": ["The route by Al vacancies has doubts, which its own record lists."]}, "run_times": ["r²SCAN relaxation of the perfect supercell, in our DFT code (108 atoms): 32 s on 16 vCPUs (AMD EPYC).", "r²SCAN single points at the full cutoff, on the fine mesh with a search for lower electronic states, and on the coarse mesh, in our DFT code (108 atoms): 1,017 s on 16 vCPUs (AMD EPYC).", "single points in PBEsol, RPBE, optB86b-vdW, in our DFT code (108 atoms): 93 s on 8 vCPUs (AMD EPYC).", "relaxations of a reference crystal or molecule in each functional, in our DFT code, 8 runs (1 to 2 atoms): 6 to 23 s each on 8 vCPUs (AMD EPYC, Intel Xeon).", "a search for single sites' forms with the learned potential PET-OMat-S 1.0, which only proposes structures, 2 runs (108 atoms): 40 to 57 s each on 4 vCPUs (AMD EPYC).", "r²SCAN relaxations of one site, in our DFT code, 2 runs (108 atoms): 159 to 270 s each on 8 vCPUs (Intel Xeon).", "r²SCAN single points at the full cutoff, on the fine mesh with a search for lower electronic states, and on the coarse mesh, in our DFT code, 2 runs (108 atoms): 45 to 60 s each on one H100.", "single points in PBEsol, RPBE, optB86b-vdW, in our DFT code, 2 runs (108 atoms): 20 to 28 s each on one H100."]}